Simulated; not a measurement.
{"formula": "YbAuGaAl2", "space_group": "I4mm", "property": "relaxed structure and formation energy", "method": {"name": "r²SCAN", "program": "our DFT code", "known_error": "On alloys and other crystals with few anions or none in our tests, it missed measured formation enthalpies by 0.05 eV per atom and volumes by 1.5% on average. Its competing phases and elements may have used any of our builds. Put on one zero, their energies agreed within 0.13 meV per atom in nine of ten, but about one magnetic run in fifty ended in another state."}, "notes": ["A learned potential took the relaxation's first steps, and DFT finished it. No distortion of lower symmetry was looked for, except any that an order of spins or orbitals brings, so the crystal may be unstable against one.", "The hull is built from a list of measured and predicted phases of these elements, in the same method. Most of those were relaxed by a learned potential and then loosely by DFT, which in a few left the potential's cell as it was.", "In our tests the cohesive energies of 22 transition metals missed by 0.4 eV per atom on average, and a compound carries its elements' errors in proportion.", "The states at the Fermi level are averaged over about 0.1 eV.", "The formation energy is relative to fcc Yb, fcc Au, α-Ga and fcc Al.", "Our list of phases has no other structure of this formula, so none was compared.", "r²SCAN binds trivalent Yb too weakly, by about 0.6 eV for each Yb atom beyond its usual error, and divalent YbCl₂ by 0.4, in our tests against measurement. It also puts Yb's filled 4f levels too high, which narrows the gap of a compound of divalent Yb or closes it."], "structure": {"cell": {"a": 4.117, "c": 11.371}, "sites": [["Yb", "2a", 0, 0, 0], ["Au", "2a", 0, 0, 0.3802], ["Ga", "2a", 0, 0, 0.6029], ["Al", "4b", 0, 0.5, 0.2447]], "relaxed_in": "r²SCAN", "before_relaxation": {"source": "a calculated one from the Open Quantum Materials Database", "space_group": "I4mm", "cell": {"a": 4.126, "c": 11.613}, "sites": [["Yb", "2a", 0, 0, 0], ["Au", "2a", 0, 0, 0.3868], ["Ga", "2a", 0, 0, 0.608], ["Al", "4b", 0, 0.5, 0.248]]}}, "values": {"formation_energy_eV_per_atom": -0.653, "energy_above_hull_meV_per_atom": 0, "cohesive_energy_eV_per_atom": 3.75, "band_gap_eV": 0.0, "states_at_fermi_level_per_eV_per_atom": 0.5, "unenhanced_sommerfeld_coefficient_mJ_per_K2_per_mol_of_atoms": 1.19, "density_g_per_cm3": 8.51, "volume_Å3_per_atom": 19.27, "magnetic_order": "none", "formation_energy_with_spin_orbit_eV_per_atom": -0.676, "band_gap_with_spin_orbit_eV": 0.0, "states_at_fermi_level_with_spin_orbit_per_eV_per_atom": null, "dimensions_of_bonding": 3, "is_polar": true, "nearest_neighbours_Å": {"Au–Ga": 2.53, "Au–Al": 2.57, "Yb–Ga": 3.14}, "neighbours": {"Yb": "4 Ga at 3.14 Å, 4 Au at 3.21 Å and 8 Al (4 at 3.46 and 4 at 3.56 Å)", "Au": "1 Ga at 2.53 Å, 4 Al at 2.57 Å and 4 Yb at 3.21 Å", "Ga": "1 Au at 2.53 Å, 4 Al at 2.61 Å and 4 Yb at 3.14 Å", "Al": "2 Au at 2.57 Å, 2 Ga at 2.61 Å, 4 Al at 2.91 Å and 4 Yb (2 at 3.46 and 2 at 3.56 Å) [distorted cuboctahedron]"}, "lowest_mixture_of_other_formulas": [{"formula": "Yb3Au4Al7", "space_group": "C2/m", "share_of_atoms": 0.35, "formation_energy_eV_per_atom": -0.679, "structure_is_by_analogy": true}, {"formula": "YbGa2", "space_group": "P6_3/mmc", "share_of_atoms": 0.3, "formation_energy_eV_per_atom": -0.668, "structure_is_from": "the Materials Project"}, {"formula": "AuAl2", "space_group": "Fm-3m", "share_of_atoms": 0.225, "formation_energy_eV_per_atom": -0.483, "structure_is_from": "the Materials Project"}, {"formula": "YbAuAl3", "space_group": "I4mm", "share_of_atoms": 0.125, "formation_energy_eV_per_atom": -0.585, "structure_is_by_analogy": true}], "energy_above_that_mixture_meV_per_atom": -33}, "notes_on_the_results": {"notes": ["The values with spin–orbit coupling rest on a further run, with no atom moved. All the others leave it out. In our tests on six compounds, our DFT code and VASP differed by 0.01 eV per atom on average in the coupling's effect on the formation energy. The states vary steeply with energy near the Fermi level, so their average can be far from the density at that level itself.", "The relaxed crystal is itself among the listed phases, one from OQMD.", "No lower state came from starting with parallel or opposed spins."]}, "run_times": {"relaxation_and_ground_state": ["The learned potential PET-MAD, first guess at the structure, which DFT may not use (5 atoms): 8 s on 4 vCPUs (AMD EPYC).", "Our DFT code, r²SCAN single point, 10 runs: from 4 s (5 atoms, 400 k-points, light settings) to 28 s (5 atoms, 400 k-points, spin-polarised, light settings) on 4 vCPUs, summing to 2.1 min.", "Our DFT code, r²SCAN single point (10 atoms, 288 k-points, spin-polarised, light settings): 17 s on 16 vCPUs (Intel Xeon).", "Our DFT code, r²SCAN relaxation, 2 runs (5 atoms): 10 s (400 k-points, 6 steps) and 33 s (864 k-points, 5 steps) on 4 vCPUs.", "Our DFT code, r²SCAN single point with band energies (5 atoms, 512 k-points, bands at 187 k-points): 10 s on 4 vCPUs (AMD EPYC).", "Our DFT code, r²SCAN single point with density of states (5 atoms, 243 k-points, 1,944-point k-mesh for the density of states): 9 s on 4 vCPUs (AMD EPYC).", "Our DFT code, r²SCAN+SOC single point with density of states (5 atoms, 243 k-points, 1,944-point k-mesh for the density of states): 17 s on 16 vCPUs (Intel Xeon).", "Together these used 22 vCPU-minutes."]}}